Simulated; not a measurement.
{"formula": "Ag2HgSnTe2Se2", "space_group": "C2", "property": "surface energy and band edges", "of": {"face": "(1 0 0)", "termination": "half a plane of Ag, with Te at 1.40 Å beneath it as cut"}, "method": {"name": "r²SCAN+rVV10 on a slab, with HSE06 for the band edges that are marked so", "program": "dft", "known_error": "In our tests on ten faces, ionisation energies were on average 0.4 eV off in HSE06 and 0.8 in r²SCAN, and up to 1.1 and 1.7 too low (MgO), and seven faces' affinities 0.3 and 0.4 eV off on average, and up to 0.9 and 1.2; the surface energy is untested."}, "notes": ["The cut leaves half of one plane on each side, and a face that ends in a whole plane can have very different values.", "The cut breaks 5.2 Ag–Se (2.60 Å) and 5.2 Ag–Te (2.80 Å) bonds per nm², for the two new faces together.", "The slab is bare and stoichiometric. A learned potential (PET-OMat) chose its cut and starting positions, from which r²SCAN+rVV10 relaxed it, with its middle held. A reconstruction may have been missed.", "The remaining notes are on the crystal's structure and ground state.", "r²SCAN+rVV10 puts Cu's and Ag's filled d levels too high, so such a compound's gap is typically 0.6 to 1.1 eV too narrow, and can close.", "With spin–orbit coupling a gap in r²SCAN+rVV10 is usually too narrow, so it needn't be nearer the real one than the gap without."], "caution": "Some of these results are doubtful; see the notes after them.", "values": {"surface_energy_J_per_m2": 0.3, "ionisation_energy_eV": 4.97, "electron_affinity_eV": 4.85, "ionisation_energy_hse06_eV": 5.22, "electron_affinity_hse06_eV": 4.77, "gap_at_face_eV": 0.12, "tensile_surface_stress_averaged_over_directions_N_per_m": 0.4, "outer_atoms_move_out_from_slab_middle_A": {"Ag": -1.32}}, "structure": {"cell": {"a": 13.912, "b": 6.209, "c": 6.188, "beta": 115.49}, "sites": [["Ag", "4c", 0.248, 0, 0.2865], ["Hg", "2a", 0, 0.5561, 0], ["Sn", "2b", 0, 0.0571, 0.5], ["Te", "4c", 0.1367, 0.7865, 0.861], ["Se", "4c", 0.1193, 0.2726, 0.3583]], "relaxed_in": "r²SCAN+rVV10", "starting_structure": "a calculated one from the Open Quantum Materials Database", "slab": {"atoms": 32, "thickness_A": 25.1, "surface_cell": {"a": 6.21, "b": 6.19, "gamma": 90.0}}}, "ground_state": {"method": "r²SCAN+rVV10", "program": "dft", "energy_above_hull_meV_per_atom": 39, "magnetic_order": "none"}, "notes_on_the_results": {"notes": ["Relaxing moves Ag atoms by up to 1.4 Å, so the values are of a face that has rearranged, and may no longer end as it was cut.", "The values leave out spin–orbit coupling, which takes the crystal's gap from 0.12 to 0.00 eV, and can move both band edges. If it inverts the bands, the real face may have states that cross the gap.", "The remaining notes are on the crystal's structure and ground state.", "The crystal's relaxation moved far from the starting structure."]}, "run_times": {"this_property": ["The learned potential PET-OMat, first guess at the structure, which DFT may not use (8 atoms): 13 s on 4 vCPUs (Intel Xeon).", "The learned potential PET-OMat, screening and relaxations of candidate slabs, 3 runs (at most 128 atoms): from 67 s (1 face) to 4.1 min (15 faces) on 16 vCPUs, summing to 6.4 min.", "r²SCAN+rVV10 relaxation in a fixed cell, 11 runs (cell with vacuum): from 61 s (32 atoms, 16 k-points, 6 steps) to 8.5 min (64 atoms, 18 k-points, 8 steps) on 16 vCPUs (AMD EPYC), summing to 33 min.", "r²SCAN+rVV10 single point, 25 runs: from 26 s (16 atoms, 105 k-points) to 6.6 min (64 atoms, 40 k-points, cell with vacuum) on 16 vCPUs (AMD EPYC), summing to 57 min.", "r²SCAN+rVV10 single point, 2 runs: 38 s (8 atoms, 150 k-points) and 47 s (24 atoms, 9 k-points, cell with vacuum) on 4 vCPUs (AMD EPYC).", "r²SCAN+rVV10 single point with band energies, 4 runs (cell with vacuum): from 61 s (32 atoms, 25 k-points, bands at 16 k-points) to 4.0 min (64 atoms, 12 k-points, bands at 17 k-points) on 16 vCPUs (AMD EPYC), summing to 12 min.", "r²SCAN+rVV10 single point with band energies, 2 runs (8 atoms, bands at 1 k-point): 10 s (75 k-points) and 14 s (60 k-points) on 4 vCPUs (AMD EPYC).", "HSE06 single point with band energies, 2 runs (8 atoms, 60 k-points): 45 s (bands at 1 k-point) and 47 s (bands at 5 k-points) on 16 vCPUs (AMD EPYC).", "HSE06 single point, 2 runs: 2.2 min (8 atoms, 60 k-points) and 14 min (24 atoms, 9 k-points, cell with vacuum) on 16 vCPUs (AMD EPYC).", "HSE06 single point, 2 runs (48 atoms, 6 k-points, cell with vacuum): 56 min to 3.8 h each on 32 vCPUs (AMD EPYC).", "Together these used 185 vCPU-hours.", "These runs were for 5 cuts of its faces together."]}}